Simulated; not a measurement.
{"formula": "TbBr", "space_group": "R-3m", "property": "Bader charges", "method": {"name": "r²SCAN+rVV10, with Bader's analysis of the density", "program": "our DFT code", "known_error": "In our tests on ten compounds of lanthanides with 4f in the core, our DFT code's charge on the lanthanide was 0.03 to 0.08 e higher than VASP's, and no other element's differed by more."}, "notes": ["A Bader charge is not an oxidation state: in a salt it's usually smaller, and in an alloy it also counts how the atoms share the space.", "Our own script averages the atoms' charges, and gives any maximum of the density on a bond between two like atoms of a non-metal or metalloid to those atoms.", "The remaining notes are on the crystal's structure and ground state.", "Tb is calculated as trivalent, with its 4f electrons held in the core, so their moment and levels are left out. Its PAW file is pslibrary's, regenerated with an added f projector that was set by agreement with VASP.", "r²SCAN+rVV10 can choose the wrong magnetic order, or give one to a crystal that really has none."], "structure": {"cell": {"a": 3.776, "c": 29.368}, "sites": [["Tb", "6c", 0, 0, 0.1196], ["Br", "6c", 0, 0, 0.3876]], "relaxed_in": "r²SCAN+rVV10", "starting_structure": "a calculated one from the Materials Project"}, "values": {"mean_charges_e": {"Tb": 0.72, "Br": -0.72}, "mean_basin_volumes_Å3": {"Tb": 26.9, "Br": 33.6}}, "ground_state": {"method": "r²SCAN+rVV10", "program": "our DFT code", "energy_above_hull_meV_per_atom": null, "magnetic_order_without_4f_moments": "antiferromagnetic"}, "notes_on_the_results": {"notes": ["The remaining notes are on the crystal's structure and ground state.", "An estimate puts this formula's other structure higher. It rests on a stored DFT result in our DFT code's r²SCAN, shifted by a fit to the scale of our DFT code's r²SCAN+rVV10. Only the shift depends on a structure that a learned potential relaxed.", "Each spin is spread over several atoms or lies between them. The spin density's absolute value adds up to 0.68 μB per formula unit, and the moments within atomic spheres, without their signs, to 0.14. The state that counts as parallel spins has a net moment of 0.84 μB per formula unit.", "Its lanthanide's own metal may have a lower magnetic order or stacking than we have counted, which could raise the energy above the hull slightly."]}, "run_times": {"this_property": ["Our DFT code, r²SCAN+rVV10 single point with Bader charges (8 atoms, 1,323 k-points, spin-polarised): 93 s on 16 vCPUs (Intel Xeon)."]}}